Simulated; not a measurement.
{"formula": "Rb2Sc2ZrTe6", "space_group": "C2/m", "property": "effective masses", "method": {"name": "r²SCAN+rVV10 without spin–orbit coupling or phonons, as the bare bands' conductivity masses, averaged over each edge's carriers at 300 K", "program": "The DFT code and BoltzTraP2 26.3.1", "known_error": "In our tests against HSE06 with spin–orbit coupling, r²SCAN's mean masses were 8% off for the electrons of 12 semiconductors and 13% off for the holes of nine, which were mostly too light."}, "notes": ["A carrier's mass is the harmonic mean over directions.", "The distance to the next band is the least at one k-point, among the states within 0.1 eV of the edge.", "Spin–orbit coupling on its heavy atoms can change the masses markedly.", "Coordinates of k are in the reciprocal axes of the conventional cell.", "The remaining notes are on the crystal's structure and ground state.", "Without spin–orbit coupling, a narrow gap in r²SCAN+rVV10 of a compound of Sb, Te, Hg or Tl can be too wide as well as too narrow.", "With spin–orbit coupling a gap in r²SCAN+rVV10 is usually too narrow, so it needn't be nearer the real one than the gap without."], "structure": {"cell": {"a": 7.237, "b": 12.542, "c": 8.975, "beta": 105.73}, "sites": [["Rb", "4g", 0, 0.1665, 0], ["Sc", "4h", 0, 0.3319, 0.5], ["Zr", "2c", 0, 0, 0.5], ["Te", "4i", 0.2705, 0, 0.3084], ["Te", "8j", 0.2326, 0.1642, 0.6929]], "relaxed_in": "r²SCAN+rVV10", "starting_structure": "a calculated one from the Alexandria database"}, "values": {"electron_mass_mₑ": 0.69, "electron_masses_by_direction_mₑ": {"along b": 0.51, "along a": 0.53, "normal to the ab plane": 2.2}, "electron_density_of_states_mass_mₑ": 2.1, "effective_density_of_conduction_states_at_300_K_per_cm3": 7.5e+19, "conduction_bottom_at": "zone-boundary point k = (0, 1, 0)", "distance_to_the_next_conduction_band_eV": 0.12, "hole_mass_mₑ": 0.36, "hole_masses_by_direction_mₑ": {"along a": 0.24, "along b": 0.25, "normal to the ab plane": 9.4}, "hole_density_of_states_mass_mₑ": 0.99, "effective_density_of_valence_states_at_300_K_per_cm3": 2.5e+19, "valence_top_at": "Γ", "distance_to_the_next_valence_band_eV": 0.0}, "ground_state": {"method": "r²SCAN+rVV10", "program": "dft", "energy_above_hull_meV_per_atom": 1, "magnetic_order": "none"}, "run_times": {"this_property": ["r²SCAN+rVV10 single point with band energies, 5 runs (11 atoms, 80 k-points): from 9 s (bands at 55 k-points) to 27 s (bands at 320 k-points) on 16 vCPUs, summing to 89 s.", "BoltzTraP2, band interpolation and Boltzmann transport (11 atoms, 5 bands, 575 irreducible k-points): 7 s on 4 vCPUs (AMD EPYC).", "Together these used 24 vCPU-minutes."]}}